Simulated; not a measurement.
{"formula": "Tl2MoI2Cl4", "space_group": "C2/m", "property": "magnetic ground state among collinear orders", "method": {"name": "r²SCAN+U+rVV10 (U = 2.7 eV on Mo)", "program": "dft", "known_error": "On oxides and halides with a U in our tests, it told rightly whether a magnet has a net moment or is an antiferromagnet in 158 of 184, missed measured ordered moments by 0.3 μB on average, and gave an order to 10 of 11 that really have none. Its competing phases and elements may have used any of our builds. Put on one zero, their energies agreed within 0.13 meV per atom in nine of ten, but about one magnetic run in fifty ended in another state."}, "notes": ["The moments are spins alone, and a site's is that within a sphere whose radius is about 0.4 of its atom's shortest bond. That holds only a third to three quarters of a 4d or 5d ion's spin.", "The values with spin–orbit coupling rest on a further run, with no atom moved and the spins started along c. All the others leave it out."], "caution": "Some of these results are doubtful; see the notes after them.", "values": {"magnetic_order": "antiferromagnetic", "kind_of_order_is_decided_in_this_method": true, "net_moment_μB_per_formula_unit": 0.0, "site_moments_μB": {"Mo": [1.44, -1.44]}, "with_spin_orbit": {"sizes_of_spin_moments_μB": {"Mo": 1.43}}, "without_it_on_the_same_k_points": {"sizes_of_spin_moments_μB": {"Mo": 1.44}}, "list_of_orders": [{"order": "the ground state's order (spins opposed in none of the Mo–Mo pairs at 7.00 Å, none at 7.11 Å and all at 7.40 Å)", "energy_meV_per_magnetic_atom": -3.4}, {"order": "spins opposed in all of the Mo–Mo pairs at 7.00 Å, all at 7.11 Å and half at 7.40 Å", "energy_meV_per_magnetic_atom": -2.9}, {"order": "spins opposed in none of the Mo–Mo pairs at 7.00 Å, all at 7.11 Å and none at 7.40 Å", "energy_meV_per_magnetic_atom": -2.5}, {"order": "spins opposed in none of the Mo–Mo pairs at 7.00 Å, all at 7.11 Å and all at 7.40 Å", "energy_meV_per_magnetic_atom": -2.3}, {"order": "parallel spins", "energy_meV_per_magnetic_atom": 0}]}, "structure": {"cell": {"a": 13.179, "b": 7.005, "c": 7.107, "beta": 123.37}, "sites": [["Tl", "4i", 0.2461, 0, 0.7957], ["Mo", "2a", 0, 0, 0], ["I", "4i", 0.2525, 0, 0.3082], ["Cl", "8j", 0.0221, 0.2391, 0.7874]], "relaxed_in": "r²SCAN+U+rVV10 (U = 2.7 eV on Mo)", "starting_structure": "a calculated one from the Alexandria database"}, "ground_state": {"method": "r²SCAN+U+rVV10", "program": "dft", "energy_above_hull_meV_per_atom": 72}, "notes_on_the_results": {"notes": ["By their coarse meshes of k-points, the list's energies can be several meV off.", "Spins are parallel out to 7.11 Å, and opposed in all of the Mo–Mo pairs at 7.40 Å and in all at 7.46 Å. The spins form alternating (100) layers, 5.5 Å apart. With its spins parallel, the net moment is 2.00 μB per formula unit, which counts the spin outside the spheres too.", "This is the lowest state found from seven collinear starts. The list's distances and energies, per Mo, are from rougher runs with fewer k-points, on the structure relaxed from parallel spins. With the two compared states relaxed and with the full k-points, this state lies 3.5 meV per Mo below parallel spins. The list leaves out further states, from −2.3 up.", "The electrons with a U may settle in several states, and this is the lowest that a search found in this cell.", "The gap in r²SCAN+U+rVV10 may be too narrow, but a U on Mo or W can also open a gap in a crystal that is really a metal."]}}